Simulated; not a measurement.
{"formula": "Li3BO3", "space_group": "P2_1/c", "property": "relaxed structure and ground state", "method": {"name": "r²SCAN", "program": "dft", "in_general": "The crystal is relaxed with density functional theory in a plane-wave PAW code, using r²SCAN, a meta-GGA functional, with spin. DFT starts from a learned potential's guess (PET-MAD or PET-OMat) where that lies near the starting structure, and from the starting structure too where the guess goes far. A few collinear magnetic orders are tried wherever a moment survives, and the relaxation keeps the starting symmetry unless such an order lowers it. All this is at 0 K, for perfectly ordered crystals, without zero-point energy, spin–orbit coupling, a Hubbard U or long-range dispersion forces."}, "structure": {"cell": {"a": 3.24, "b": 9.143, "c": 8.272, "beta": 101}, "sites": [["Li", "4e", 0.0087, 0.2324, 0.4826], ["Li", "4e", 0.2239, 0.0231, 0.8879], ["Li", "4e", 0.4076, 0.5729, 0.8671], ["B", "4e", 0.302, 0.1861, 0.2458], ["O", "4e", 0.1363, 0.1736, 0.7215], ["O", "4e", 0.2725, 0.0935, 0.1118], ["O", "4e", 0.4728, 0.1375, 0.4015]], "relaxed_in": "r²SCAN", "starting_structure": "a measured one from the Crystallography Open Database", "before_relaxation": {"space_group": "P2_1/c", "cell": {"a": 3.265, "b": 9.18, "c": 8.316, "beta": 101.05}, "sites": [["Li", "4e", 0.0066, 0.233, 0.4825], ["Li", "4e", 0.229, 0.0229, 0.887], ["Li", "4e", 0.4068, 0.5712, 0.8669], ["B", "4e", 0.302, 0.1859, 0.246], ["O", "4e", 0.1388, 0.1751, 0.7218], ["O", "4e", 0.2755, 0.0936, 0.1138], ["O", "4e", 0.4744, 0.1388, 0.4004]]}}, "values": {"volume_Å3_per_atom": 8.59, "density_g_per_cm3": 2.2, "formation_energy_eV_per_atom": -2.42, "cohesive_energy_eV_per_atom": 5.2, "band_gap_eV": 6.13, "least_direct_gap_eV": 6.13, "magnetic_order": "none"}, "measured": ["Measured at an unlisted temperature: a = 3.265 Å, b = 9.180 Å, c = 8.316 Å and β = 101.05° (Stewner, Acta Crystallographica B 27, 904, 1971; COD 2106065). The relaxed volume is 1.7% smaller. In the measured cell, the relaxed fractional coordinates put every atom within 0.02 Å of its measured place."], "notes_on_the_results": {"notes": ["Relaxed Li₃BO₃: space group P2_1/c, 28 atoms in the primitive cell, 8.59 Å³ per atom, 2.20 g/cm³", "Neighbours: Li1 has 5 O (4 at 1.94 to 2.01 and 1 at 2.43 Å). Li2 has 4 O (2 at 1.93, 1 at 1.94 and 1 at 1.95 Å) [LiO₄ tetrahedron, angles 96 to 115°]. Li3 has 4 O (1 at 1.95, 1 at 1.97 and 2 at 2.00 Å) [LiO₄, with angles of 99 to 125°; 1 more O at 2.57 Å]. B has 3 O (1 at 1.37, 1 at 1.38 and 1 at 1.39 Å). O1 has 1 B at 1.39 Å and 5 Li (4 at 1.93 to 2.01 and 1 at 2.43 Å). O2 and O3 have 1 B at 1.37 to 1.38 Å and 4 Li at 1.93 to 2.01 Å. The shortest Li–B distance is 2.33 Å and Li–Li 2.36 Å.", "Formation energy: −2.420 eV per atom, from bcc Li (space group Im-3m), α-rhombohedral B (space group R-3m) and O₂ molecules.", "Magnetism: no moments survive from a start with parallel spins.", "Band gap (r²SCAN): 6.13 eV, direct, at Γ."]}, "run_times": {"this_calculation": ["The learned potential PET-MAD, first guess at the structure, which DFT may not use (28 atoms): 15 s on 4 vCPUs (Intel Xeon).", "r²SCAN single point, 2 runs (28 atoms): 4 s (48 k-points, spin-polarised) and 14 s (180 k-points) on 16 vCPUs.", "r²SCAN relaxation (28 atoms, 48 k-points, 5 steps): 10 s on 16 vCPUs (AMD EPYC).", "r²SCAN single point with band energies, 2 runs (28 atoms, 48 k-points): 5 s (bands at 106 k-points) and 6 s (bands at 15 k-points) on 16 vCPUs (AMD EPYC).", "Together these used 11 vCPU-minutes."]}}